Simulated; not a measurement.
{"formula": "V2Ru5Ir", "space_group": "Cm", "property": "Mössbauer parameters", "of": {"nucleus": "99Ru"}, "method": {"name": "r²SCAN", "program": "dft", "known_error": "In our tests its isomer shifts missed 11 measured ones by 0.06 mm/s on average, of a range of 1.9."}, "notes": ["The parameters are for atoms at rest. Velocities are for the γ ray of 89.4 keV. The coupling is eQVzz, for the excited level's tabulated quadrupole moment Q of +231 mb (Stone, IAEA, INDC(NDS)-0833, 2021). A site's number counts its element's sites in the structure's order.", "The isomer shift is against Ru metal, from the density at the nucleus by a straight line that is fitted to the measured shifts of 11 sites. Four of those are complex ions, which we calculated in salts of our own choice. We haven't compared this nucleus's calculated couplings with measured ones.", "Spin–orbit coupling is left out, which can move the gradients at and beside Ir. In our tests it moved some heavy elements' by next to nothing, and Bi's in Bi₂Se₃ by over half.", "Where the asymmetry is near 1, the signs and Vzz's axis say little."], "values": {"sites": {"Ru1": {"isomer_shift_mm_per_s": 0.08, "quadrupole_coupling_mm_per_s": 0.17, "Vzz_1e21_V_per_m2": 2.2, "asymmetry": 0.6, "Vzz_axis": "at 84° to its shortest bond (to V)"}, "Ru2": {"isomer_shift_mm_per_s": 0.04, "quadrupole_coupling_mm_per_s": -0.09, "Vzz_1e21_V_per_m2": -1.22, "asymmetry": 0.81, "Vzz_axis": "at 47° to its shortest bond (to V)"}, "Ru3": {"isomer_shift_mm_per_s": 0.04, "quadrupole_coupling_mm_per_s": 0.13, "Vzz_1e21_V_per_m2": 1.72, "asymmetry": 0.64, "Vzz_axis": "at 74° to its shortest bond (to V)"}}, "mean_isomer_shift_mm_per_s": 0.05}, "structure": {"cell": {"a": 8.565, "b": 5.431, "c": 6.294, "beta": 132.53}, "sites": [["V", "2a", 0, 0, 0], ["V", "2a", 0.4451, 0, 0.3632], ["Ru", "2a", 0.5156, 0, 0.0182], ["Ru", "4b", 0.1851, 0.2484, 0.8605], ["Ru", "4b", 0.2613, 0.2485, 0.5065], ["Ir", "2a", 0.9316, 0, 0.3491]], "relaxed_in": "r²SCAN", "starting_structure": "a calculated one from the Alexandria database"}, "ground_state": {"method": "r²SCAN", "program": "dft", "energy_above_hull_meV_per_atom": 17, "magnetic_order": "none"}, "notes_on_the_results": {"notes": ["By Löwdin's projections, Ru1's d orbitals hold 7.25 electrons, and dxy + dx²−y² − (dxz + dyz)/2 − dz² is +0.12, with z along the axis of Vzz; Ru2's d orbitals hold 7.29 electrons, and dxy + dx²−y² − (dxz + dyz)/2 − dz² is −0.08, with z along the axis of Vzz; Ru3's d orbitals hold 7.29 electrons, and dxy + dx²−y² − (dxz + dyz)/2 − dz² is 0.00, with z along the axis of Vzz. These counts move charge from anions to cations, so they compare only between sites with like neighbours, and to about 0.03 electron. A positive imbalance makes Vzz more positive, but uneven p orbitals, which aren't counted, often outweigh it."]}, "run_times": {"this_property": ["r²SCAN single point with electric field gradients, 2 runs (8 atoms): 59 s (1,792 k-points) and 2.1 min (3,840 k-points) on 16 vCPUs (Intel Xeon).", "r²SCAN single point (8 atoms, 810 k-points): 22 s on 16 vCPUs (Intel Xeon).", "Together these used 56 vCPU-minutes."]}}